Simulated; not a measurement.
{"formula": "YSb", "space_group": "Fm-3m", "property": "plasma frequency and Fermi velocity", "method": {"name": "r²SCAN+rVV10", "program": "The DFT code and BoltzTraP2 26.3.1", "known_error": "In our tests on 28 metals, its plasma frequencies missed the measured ones by 13% in the median and were mostly too high, most of all in the magnets Fe and FeSn, at 1.7 and 2.6 times the measured."}, "notes": ["BoltzTraP2 interpolated the bands from 120 irreducible k-points. The sums over the Fermi surface are at 300 K, without spin–orbit coupling. The plasma frequency is Drude's, unscreened. All electrons are taken to have one mean free path λ, which isn't calculated. Correlations that make electrons heavier are left out."], "structure": {"cell": {"a": 6.184}, "sites": [["Y", "4a", 0, 0, 0], ["Sb", "4b", 0.5, 0.5, 0.5]], "relaxed_in": "r²SCAN+rVV10", "starting_structure": "a measured one from the Crystallography Open Database"}, "values": {"plasma_frequency_eV": 2.24, "rms_fermi_velocity_1e5_m_per_s": 7.21, "resistivity_times_mean_free_path_1e-16_ohm_m2": 71.7}, "ground_state": {"method": "r²SCAN+rVV10", "program": "dft", "energy_above_hull_meV_per_atom": 0, "magnetic_order": "none"}, "run_times": {"this_property": ["r²SCAN+rVV10 single point with band energies, 3 runs (2 atoms, 9×9×9 k-mesh): from 3 s (bands at 56 k-points) to 5 s (bands at 320 k-points) on 4 vCPUs (Intel Xeon), summing to 12 s.", "BoltzTraP2, band interpolation and Boltzmann transport, 2 runs (2 atoms, 4 bands): 6 s (120 irreducible k-points) and 9 s (56 irreducible k-points) on 4 vCPUs (Intel Xeon).", "Together these used 1.8 vCPU-minutes."]}}